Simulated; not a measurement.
{"formula": "HfCoRhPt", "space_group": "Pmmm", "property": "Bader charges", "method": {"name": "r²SCAN, with Bader's analysis of the density", "program": "our DFT code", "known_error": "In our tests on over 100 crystals, our DFT code's and VASP's mean charges of an element differed by 0.01 e in the median, and by about 0.3 e at most, in perchlorates, where our DFT code's match a calculation with all the electrons."}, "notes": ["A Bader charge is not an oxidation state: in a salt it's usually smaller, and in an alloy it also counts how the atoms share the space.", "Our own script averages the atoms' charges, and gives any maximum of the density on a bond between two like atoms of a non-metal or metalloid to those atoms.", "Electrons between the atoms, as in an electride, count as an atom's unless the density has a maximum there.", "The values leave out spin–orbit coupling.", "The remaining notes are on the crystal's structure and ground state.", "r²SCAN puts the magnetic metals Cr, Fe and Co too low in energy beside many of their compounds, so one that has been made can seem unstable, most of all where that element is among its competing phases.", "r²SCAN can give a metal moments that are too large, or that the real one lacks, and can choose the wrong order."], "values": {"mean_charges_e": {"Hf": 1.8, "Co": 0.1, "Rh": -0.71, "Pt": -1.19}, "mean_basin_volumes_Å3": {"Hf": 11.7, "Co": 11.9, "Rh": 16.7, "Pt": 19.3}}, "structure": {"cell": {"a": 3.798, "b": 3.969, "c": 3.959}, "sites": [["Hf", "1a", 0, 0, 0], ["Co", "1g", 0, 0.5, 0.5], ["Rh", "1f", 0.5, 0.5, 0], ["Pt", "1d", 0.5, 0, 0.5]], "relaxed_in": "r²SCAN", "starting_structure": "a calculated one from the Alexandria database"}, "ground_state": {"method": "r²SCAN", "program": "our DFT code", "energy_above_hull_meV_per_atom": 20, "magnetic_order": "ferromagnetic"}, "run_times": {"this_property": ["Our DFT code, r²SCAN single point with Bader charges (4 atoms, 3,456 k-points, spin-polarised): 58 s on 16 vCPUs (AMD EPYC)."]}}